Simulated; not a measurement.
{"formula": "V2Mo5", "space_group": "C2/m", "property": "plasma frequency and Fermi velocity", "method": {"name": "r²SCAN", "program": "The DFT code and BoltzTraP2 26.3.1", "known_error": "In our tests on 28 metals, its plasma frequencies missed the measured ones by 13% in the median and were mostly too high, most of all in the magnets Fe and FeSn, at 1.7 and 2.6 times the measured."}, "notes": ["BoltzTraP2 interpolated the bands from 12232 irreducible k-points. The sums over the Fermi surface are at 300 K, without spin–orbit coupling. The plasma frequency is Drude's, unscreened. All electrons are taken to have one mean free path λ, which isn't calculated. Correlations that make electrons heavier are left out."], "structure": {"cell": {"a": 9.796, "b": 3.102, "c": 6.929, "beta": 98.04}, "sites": [["V", "4i", 0.4293, 0, 0.2873], ["Mo", "2a", 0, 0, 0], ["Mo", "4i", 0.1418, 0, 0.4297], ["Mo", "4i", 0.2858, 0, 0.8565]], "relaxed_in": "r²SCAN", "starting_structure": "a calculated one from the Alexandria database"}, "values": {"plasma_frequency_eV": 6.95, "rms_fermi_velocity_1e5_m_per_s": 7.29, "resistivity_times_mean_free_path_1e-16_ohm_m2": 7.88, "lowest_plasma_frequency_eV": 6.66, "highest_plasma_frequency_eV": 7.25, "resistivity_times_mean_free_path_along_best_axis_1e-16_ohm_m2": 7.45, "resistivity_times_mean_free_path_along_worst_axis_1e-16_ohm_m2": 8.42}, "ground_state": {"method": "r²SCAN", "program": "dft", "energy_above_hull_meV_per_atom": 2, "magnetic_order": "none"}, "notes_on_the_results": {"notes": ["The plasma frequency is 7.25 eV along b, 6.92 at 3° from the normal to the ab plane and 6.66 at 3° from a, with a root mean square of 6.95.", "The resistivity times λ is 7.45 × 10⁻¹⁶ Ω m² along b, 7.82 at 10° from the normal to the ab plane and 8.42 at 10° from a, with a harmonic mean of 7.88."]}, "run_times": {"this_property": ["r²SCAN single point with band energies, 18 runs (7 atoms, 480 k-points): from 6 s (bands at 320 k-points) to 21 s (bands at 1,529 k-points) on 16 vCPUs (AMD EPYC), summing to 4.2 min.", "BoltzTraP2, band interpolation and Boltzmann transport, 3 runs (7 atoms): from 18 s (7 bands, 208 irreducible k-points) to 31 s (7 bands, 1,527 irreducible k-points) on 4 vCPUs (Intel Xeon), summing to 70 s.", "BoltzTraP2, band interpolation and Boltzmann transport, 2 runs (7 atoms, 8 bands): 44 s (4,237 irreducible k-points) and 7.0 min (12,232 irreducible k-points) on 32 vCPUs (AMD EPYC).", "Together these used 5.3 vCPU-hours."]}}